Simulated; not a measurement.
{"formula": "V2RhIr3", "space_group": "Cmmm", "property": "magnetic moments under pressure", "method": {"name": "r²SCAN, from cells of slightly less and more volume with the shape and atoms relaxed, at 0 K", "program": "dft", "known_error": "In our tests of r²SCAN on three strongly magnetic metals, the net moment's fall with pressure was within 12% of the measured one in two of them, but three times too small in YFe₂, and in 29 crystals whose d ln m/d ln V was 1 or more, another meta-GGA found no magnetic order in half, and typically differed by a factor of two in the rest."}, "notes": ["The values leave out spin–orbit coupling.", "The remaining notes are on the crystal's structure and ground state.", "r²SCAN can give a metal moments that are too large, or that the real one lacks, and can choose the wrong order."], "values": {"log_moment_slope_with_log_volume": 4.52, "hydrostatic_bulk_modulus_GPa": 307}, "structure": {"cell": {"a": 3.832, "b": 11.553, "c": 3.721}, "sites": [["V", "4i", 0, 0.3386, 0], ["Rh", "2a", 0, 0, 0], ["Ir", "2c", 0.5, 0, 0.5], ["Ir", "4j", 0, 0.1675, 0.5]], "relaxed_in": "r²SCAN", "starting_structure": "a calculated one from the Alexandria database"}, "ground_state": {"method": "r²SCAN", "program": "dft", "energy_above_hull_meV_per_atom": 25, "magnetic_order": "ferromagnetic"}, "notes_on_the_results": {"notes": ["With 2% less and more volume (steps of 0.02 in ln V), and the shape and atoms relaxed, in the same magnetic order, the pressure changes by +6.45 and −5.84 GPa, which is a bulk modulus of 307 GPa. Each 1% of volume changes a by 0.31%, b by 0.34% and c by 0.35%.", "The integral of the spin density's size, which is 0.27 μB per atom, changes by −8.34% when squeezed and by +9.74% when stretched, so d ln m/d ln V is 4.52. The net moment changes by −0.029 and +0.032 μB per formula unit."]}, "run_times": {"this_property": ["r²SCAN relaxation in a fixed cell, 6 runs (6 atoms, 972 k-points, spin-polarised): from 15 s (4 steps) to 47 s (3 steps) on 16 vCPUs, summing to 2.6 min."]}}